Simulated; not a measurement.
{"formula": "ZnGa3ON3", "space_group": "P1", "property": "orbital make-up of the electronic states", "method": {"name": "r²SCAN, with Löwdin's projections of the states", "program": "our DFT code", "known_error": "In our tests on 61 crystals, our DFT code and VASP agreed within 0.05 eV on a centre and 1 point on a share nine times in ten, but another choice of orbitals often changes a share by 10 to 60% of itself, and typically moves a centre by 0.1 eV, or by 0.3 for an early metal's d and 0.7 for a metal's p."}, "notes": ["Our DFT code projects the states on free atoms' orbitals, made orthogonal by Löwdin's method, and our own script averages over energy, so counts and shares are approximate.", "A shell's centre is the mean energy of the middle 80% of its filled states, over all its element's atoms, and its marks are the means around their 10% and 90% points. Its count includes its share of the bonds, so a formally empty shell has one too.", "What a shell has below the lowest energy that is counted, as in the 2s bands of N, O and F, is left out, so its count can be short.", "In our tests against measurement (in arXiv:1505.05245 and arXiv:2007.11150), r²SCAN put the d states of Zn and Cd 1.6 to 3.2 eV too high.", "Energies are from the valence-band top, and states are counted down to −12 eV, or −17 for Zn 3d and Ga 4s. A shell may have gaps between its marks, so its centre is a mean and needn't be a level. Weight in a distant band can pull a mark far out, and the centre too.", "The shares of the highest filled and the lowest empty state are means over any states that are degenerate with them. Those within 0.3 eV can differ, since a flatter band nearby can outweigh that state.", "The remaining notes are on the crystal's structure and ground state.", "The gap of an oxide of Zn, Cd, In or tetravalent Sn in r²SCAN is often half the real one."], "caution": "Some of these results are doubtful; see the notes after them.", "values": {"filled_shells": {"Zn 3d": {"electrons_per_atom": 9.9, "centre_eV": -5.96, "lower_mark_eV": -7.3, "upper_mark_eV": -3.9}, "Ga 4s": {"electrons_per_atom": 0.7, "centre_eV": -7.57, "lower_mark_eV": -15.0, "upper_mark_eV": -4.1}, "Ga 4p": {"electrons_per_atom": 0.9, "centre_eV": -4.57, "lower_mark_eV": -7.3, "upper_mark_eV": -2.3}, "O 2p": {"electrons_per_atom": 5.0, "centre_eV": -5.29, "lower_mark_eV": -7.8, "upper_mark_eV": -2.8}, "N 2p": {"electrons_per_atom": 4.4, "centre_eV": -3.7, "lower_mark_eV": -6.9, "upper_mark_eV": -1.4}}, "shares_within_0.3_eV_of_the_valence_band_top_percent": {"N 2p": 79, "Zn 3d": 13, "O 2p": 2, "Ga 4p": 1, "the rest": 4}, "shares_within_0.3_eV_of_the_conduction_band_bottom_percent": {"Ga 4s": 35, "N 2p": 9, "Ga 4p": 6, "O 2p": 2, "Zn 3d": 1, "the rest": 48}, "shares_of_the_highest_filled_state_percent": {"N 2p": 80, "Zn 3d": 13, "O 2p": 3, "Ga 4p": 1, "the rest": 3}, "shares_of_the_lowest_empty_state_percent": {"Ga 4s": 39, "Ga 4p": 4, "N 2p": 2, "O 2p": 1, "the rest": 53}}, "structure": {"cell": {"a": 6.407, "b": 6.407, "c": 10.395, "alpha": 89.85, "beta": 89.96, "gamma": 60.01}, "sites": [["Zn", "1a", 0, 0, 0], ["Zn", "1a", 0.1612, 0.1765, 0.7457], ["Zn", "1a", 0.4941, 0.011, 0.9996], ["Zn", "1a", 0.6654, 0.6676, 0.2415], ["Ga", "1a", 0.0084, 0.4957, 0.9902], ["Ga", "1a", 0.1658, 0.1701, 0.2351], ["Ga", "1a", 0.1679, 0.6593, 0.7366], ["Ga", "1a", 0.1688, 0.664, 0.2368], ["Ga", "1a", 0.4964, 0.4934, 0.9916], ["Ga", "1a", 0.4988, 0.5008, 0.4819], ["Ga", "1a", 0.5087, 0.9958, 0.4805], ["Ga", "1a", 0.6632, 0.171, 0.235], ["Ga", "1a", 0.6634, 0.1731, 0.7357], ["Ga", "1a", 0.6726, 0.6586, 0.7364], ["Ga", "1a", 0.9952, 0.5099, 0.4811], ["Ga", "1a", 0.9954, 0.995, 0.4827], ["O", "1a", 0.1663, 0.1653, 0.5441], ["O", "1a", 0.5125, 0.9933, 0.788], ["O", "1a", 0.6707, 0.6562, 0.038], ["O", "1a", 0.9936, 0.9939, 0.786], ["N", "1a", 0.0072, 0.4969, 0.3005], ["N", "1a", 0.1594, 0.1763, 0.0499], ["N", "1a", 0.1672, 0.6665, 0.5505], ["N", "1a", 0.1703, 0.6598, 0.0501], ["N", "1a", 0.4945, 0.0098, 0.2996], ["N", "1a", 0.4957, 0.4973, 0.3], ["N", "1a", 0.4989, 0.5015, 0.7996], ["N", "1a", 0.6647, 0.1745, 0.0502], ["N", "1a", 0.666, 0.1676, 0.5506], ["N", "1a", 0.6657, 0.6665, 0.5498], ["N", "1a", 0.9934, 0.5125, 0.8013], ["N", "1a", 0.9998, 0.0005, 0.2998]], "relaxed_in": "r²SCAN", "starting_structure": "a calculated one from the Open Quantum Materials Database"}, "ground_state": {"method": "r²SCAN", "program": "our DFT code", "energy_above_hull_meV_per_atom": 58, "magnetic_order": "none"}, "notes_on_the_results": {"notes": ["The rest of the states lies in shells that aren't named, such as most elements' outer s, or in no orbital, as between the atoms. At the conduction-band bottom it is so large that the named shells are a poor description. Most metals' empty p shells aren't projected on, so their neighbours' counts and shares take in part of that weight."]}, "run_times": {"this_property": ["Our DFT code, r²SCAN single point with density of states (32 atoms, 108 k-points, 600-point k-mesh for the density of states): 5.0 min on 16 vCPUs (AMD EPYC)."]}}